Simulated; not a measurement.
{"formula": "MgZrRh4Zn2", "space_group": "P4/mmm", "property": "Bader charges", "method": {"name": "r²SCAN, with Bader's analysis of the density", "program": "our DFT code", "known_error": "In our tests on over 100 crystals, our DFT code's and VASP's mean charges of an element differed by 0.01 e in the median, and by about 0.3 e at most, in perchlorates, where our DFT code's match a calculation with all the electrons."}, "notes": ["A Bader charge is not an oxidation state: in a salt it's usually smaller, and in an alloy it also counts how the atoms share the space.", "Our own script averages the atoms' charges, and gives any maximum of the density on a bond between two like atoms of a non-metal or metalloid to those atoms.", "Electrons between the atoms, as in an electride, count as an atom's unless the density has a maximum there."], "structure": {"cell": {"a": 4.354, "c": 6.166}, "sites": [["Mg", "1a", 0, 0, 0], ["Zr", "1d", 0.5, 0.5, 0.5], ["Rh", "4i", 0, 0.5, 0.2443], ["Zn", "1b", 0, 0, 0.5], ["Zn", "1c", 0.5, 0.5, 0]], "relaxed_in": "r²SCAN", "starting_structure": "a calculated one from the Open Quantum Materials Database"}, "values": {"mean_charges_e": {"Mg": 1.59, "Zr": 1.71, "Rh": -0.97, "Zn": 0.29}, "mean_basin_volumes_Å3": {"Mg": 5.0, "Zr": 11.9, "Rh": 19.1, "Zn": 11.8}}, "ground_state": {"method": "r²SCAN", "program": "our DFT code", "energy_above_hull_meV_per_atom": 0, "magnetic_order": "none"}, "run_times": {"this_property": ["Our DFT code, r²SCAN single point with Bader charges (8 atoms, 720 k-points): 24 s on 4 vCPUs (AMD EPYC)."]}}